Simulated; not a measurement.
{"formula": "ThSe2Br2", "space_group": "C2/m", "property": "spin–orbit splittings at the band edges", "method": {"name": "r²SCAN with spin–orbit coupling", "program": "dft", "known_error": "In our tests on 11 semiconductors with no atom heavier than tellurium, r²SCAN's split-off energies were typically 5% under the measured ones (in Carrier and Wei, arXiv:cond-mat/0403409), while its gaps are usually too narrow, and its spin splittings have had only one test against measurement (Sakano et al., arXiv:1205.3005)."}, "notes": ["The bands, and so the gap, were made self-consistent with spin–orbit coupling, with no atom moved.", "The crystal has an inversion, which with time reversal keeps every level twofold, so no band's spins are split.", "Coordinates of k are in the reciprocal axes of the conventional cell.", "The remaining notes are on the crystal's structure and ground state.", "The gap in r²SCAN+rVV10 is typically 20 to 30% too narrow, by our tests."], "caution": "The crystal's structure or ground state is in some doubt; see the notes after the results.", "values": {"r²SCAN_gap_without_the_coupling_eV": 1.67, "r²SCAN_gap_with_the_coupling_eV": 1.64, "valence_top_at": "near k = (0.25, 0.25, −0.25)", "conduction_bottom_at": "near k = (0.5, 0, −0.5)", "valence_spin_splitting_meV": 0, "valence_spin_splitting_coefficient_α_eV_Å": 0, "conduction_spin_splitting_meV": 0, "conduction_spin_splitting_coefficient_α_eV_Å": 0}, "structure": {"cell": {"a": 7.148, "b": 13.577, "c": 7.114, "beta": 110.79}, "sites": [["Th", "4g", 0, 0.1444, 0], ["Se", "4i", 0.138, 0, 0.3371], ["Se", "4i", 0.3347, 0, 0.1311], ["Br", "8j", 0.2678, 0.2939, 0.2545]], "relaxed_in": "r²SCAN+rVV10", "starting_structure": "a calculated one from the Alexandria database"}, "ground_state": {"method": "r²SCAN+rVV10", "program": "dft", "energy_above_hull_meV_per_atom": 14, "magnetic_order": "none"}, "notes_on_the_results": {"notes": ["Without the coupling, neither edge is a threefold level that lies clear of the other bands, so no split-off energy is given.", "The remaining notes are on the crystal's structure and ground state.", "The crystal's relaxation moved far from the starting structure."]}, "run_times": {"this_property": ["r²SCAN single point, 2 runs (10 atoms): 16 s (36 k-points) and 37 s (135 k-points) on 4 vCPUs (Intel Xeon).", "r²SCAN single point with band energies (10 atoms, 36 k-points, bands at 81 k-points): 12 s on 16 vCPUs (Intel Xeon).", "r²SCAN single point with band energies, 2 runs (10 atoms, 36 k-points): 20 s (bands at 15 k-points) and 31 s (bands at 50 k-points) on 4 vCPUs (Intel Xeon).", "r²SCAN+SOC single point with band energies (10 atoms, 36 k-points, with a search for the band edges over many further k-points): 55 s on 16 vCPUs (Intel Xeon).", "Together these used 25 vCPU-minutes."]}}